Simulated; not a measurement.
{"formula": "K2In2B2P4O16(OH)2", "space_group": "P-1", "property": "Bader charges", "method": {"name": "r²SCAN, with Bader's analysis of the density", "program": "our DFT code", "known_error": "In our tests on over 100 crystals, our DFT code's and VASP's mean charges of an element differed by 0.01 e in the median, and by about 0.3 e at most, in perchlorates, where our DFT code's match a calculation with all the electrons."}, "notes": ["Sites are numbered by element in the order of the structure's list, and are given only where an element's atoms differ by 0.05 e or more.", "A Bader charge is not an oxidation state: in a salt it's usually smaller, and in an alloy it also counts how the atoms share the space.", "Our own script averages the atoms' charges, and gives any maximum of the density on a bond between two like atoms of a non-metal or metalloid to those atoms.", "The remaining notes are on the crystal's structure and ground state.", "The gap in r²SCAN is typically 20 to 30% too narrow, by our tests."], "values": {"mean_charges_e": {"K": 0.89, "In": 2.13, "H": 0.62, "B": 2.46, "P": 3.89, "O": -1.54}, "charges_of_unlike_sites_e": {"O1": -1.53, "O2": -1.53, "O3": -1.53, "O4": -1.38, "O5": -1.62, "O6": -1.62, "O7": -1.54, "O8": -1.53, "O9": -1.61}, "mean_basin_volumes_Å3": {"K": 19.3, "In": 11.4, "H": 2.7, "B": 1.1, "P": 2.7, "O": 15.5}}, "structure": {"cell": {"a": 5.273, "b": 8.216, "c": 8.475, "alpha": 88.57, "beta": 79.77, "gamma": 87.03}, "sites": [["K", "2i", 0.2207, 0.3252, 0.1127], ["In", "2i", 0.2245, 0.8071, 0.2001], ["H", "2i", 0.0686, 0.8648, 0.5227], ["B", "2i", 0.3927, 0.7347, 0.5572], ["P", "2i", 0.282, 0.9332, 0.8118], ["P", "2i", 0.3058, 0.4254, 0.6981], ["O", "2i", 0.0229, 0.9785, 0.7578], ["O", "2i", 0.0583, 0.3699, 0.7996], ["O", "2i", 0.2392, 0.8058, 0.9481], ["O", "2i", 0.2205, 0.8157, 0.4569], ["O", "2i", 0.2449, 0.6045, 0.6496], ["O", "2i", 0.3689, 0.3239, 0.5423], ["O", "2i", 0.4129, 0.0811, 0.8557], ["O", "2i", 0.4694, 0.5853, 0.2108], ["O", "2i", 0.4669, 0.849, 0.6682]], "relaxed_in": "r²SCAN", "starting_structure": "a calculated one from the Materials Project"}, "ground_state": {"method": "r²SCAN", "program": "our DFT code", "energy_above_hull_meV_per_atom": 0, "magnetic_order": "none"}, "run_times": {"this_property": ["Our DFT code, r²SCAN single point with Bader charges (30 atoms, 112 k-points): 29 s on 16 vCPUs (AMD EPYC)."]}}